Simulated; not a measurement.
{"formula": "RbPuH2Cl8", "space_group": "P-1", "property": "magnetic ground state among collinear orders", "method": {"name": "r²SCAN+rVV10", "program": "dft", "known_error": "On compounds of Ce, Yb and the actinides in our tests, it told rightly whether a magnet has a net moment or is an antiferromagnet in 29 of 41, and gave moments to 30 of 43 that have no magnetic order."}, "notes": ["The moments are spins alone, and a site's is that within a sphere whose radius is about 0.4 of its atom's shortest bond.", "A label such as Cl1 counts that element's sites, in the structure's order.", "The values with spin–orbit coupling rest on a further run, with no atom moved and the spins started along c. All the others leave it out. A small change in an actinide's spin doesn't show that the coupling matters little.", "A partly filled 5f shell has several states in r²SCAN, and a calculation can end in one that is up to 0.1 eV per atom above the lowest, with another gap and another ranking of the magnetic orders.", "The moments on plutonium are the spins alone, without the orbital moment, which opposes the spin and is usually as large or larger. The real moments on plutonium, and their order, may be quite different, or they may vanish.", "r²SCAN puts the filled 5f levels of plutonium too high and the empty ones too low, so the real gap may be much wider than r²SCAN's, as it was by 1.5 to 2 eV in our tests of three dioxides."], "caution": "Some of these results are doubtful; see the notes after them.", "values": {"magnetic_order": "ferromagnetic", "kind_of_order_is_decided_in_this_method": false, "net_moment_μB_per_formula_unit": 3.0, "magnetisation_T": 0.1, "site_moments_μB": {"Pu": 3.15, "Cl1": -0.06, "Cl2": -0.06, "Cl3": -0.05}, "with_spin_orbit": {"sizes_of_spin_moments_μB": {"Pu": 2.94}, "net_spin_moment_μB_per_formula_unit": 2.86}, "without_it_on_the_same_k_points": {"sizes_of_spin_moments_μB": {"Pu": 3.15}, "net_spin_moment_μB_per_formula_unit": 3.0}, "list_of_orders": [{"order": "spins opposed in all of the Pu–Pu pairs at 6.22 Å, all at 6.32 Å and none at 9.11 Å", "energy_meV_per_magnetic_atom": -0.2}, {"order": "spins opposed in all of the Pu–Pu pairs at 6.22 Å, all at 6.32 Å and all at 9.11 Å", "energy_meV_per_magnetic_atom": -0.2}, {"order": "spins opposed in none of the Pu–Pu pairs at 6.22 Å, all at 6.32 Å and none at 9.11 Å", "energy_meV_per_magnetic_atom": -0.2}, {"order": "spins opposed in none of the Pu–Pu pairs at 6.22 Å, all at 6.32 Å and all at 9.11 Å", "energy_meV_per_magnetic_atom": -0.1}, {"order": "parallel spins", "energy_meV_per_magnetic_atom": 0}]}, "structure": {"cell": {"a": 6.322, "b": 6.216, "c": 9.107, "alpha": 79.25, "beta": 74.7, "gamma": 77.95}, "sites": [["Rb", "1a", 0, 0, 0], ["Pu", "1b", 0, 0, 0.5], ["H", "2i", 0.3014, 0.5297, 0.7308], ["Cl", "2i", 0.2545, 0.0866, 0.6425], ["Cl", "2i", 0.2438, 0.6314, 0.4713], ["Cl", "2i", 0.2255, 0.1632, 0.2466], ["Cl", "2i", 0.2978, 0.4818, 0.8763]], "relaxed_in": "r²SCAN+rVV10", "starting_structure": "a calculated one from the Alexandria database"}, "ground_state": {"method": "r²SCAN+rVV10", "program": "dft", "energy_above_hull_meV_per_atom": 45}, "notes_on_the_results": {"notes": ["By their coarse meshes of k-points, the list's energies can be several meV off.", "The lowest orders that were compared lie within 1 meV per magnetic atom of each other, so in this method the crystal would order only below about 10 K, if at all, unless other pairs of spins couple more strongly.", "The crystal's relaxation moved far from the starting structure.", "The magnetic order is undecided, since the lowest states are too close to rank with confidence. One of them has opposed spins and no net moment, and the values are for another.", "No state is clearly lower than this one, of those found from 12 collinear starts. The list's distances and energies, per Pu, are from rougher runs with fewer k-points, on the structure relaxed from parallel spins. With the full k-points, and relaxed only where that promised a gain, the best other state lies 0.2 meV per Pu lower. That is so slight that parallel spins are shown by convention. The gap depends on the order: in r²SCAN+rVV10 and on the same k-points, another state, with opposed spins and no net moment, has a gap that is 0.10 eV wider. The list leaves out further states, from 0.0 up."]}}